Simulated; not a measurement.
{"formula": "CeMgPt", "space_group": "P-62m", "property": "Bader charges", "method": {"name": "r²SCAN, with Bader's analysis of the density", "program": "our DFT code", "known_error": "In our tests on over 100 crystals, our DFT code's and VASP's mean charges of an element differed by 0.01 e in the median, and by about 0.3 e at most, in perchlorates, where our DFT code's match a calculation with all the electrons."}, "notes": ["Sites are numbered by element in the order of the structure's list, and are given only where an element's atoms differ by 0.05 e or more.", "A Bader charge is not an oxidation state: in a salt it's usually smaller, and in an alloy it also counts how the atoms share the space.", "Our own script averages the atoms' charges, and gives any maximum of the density on a bond between two like atoms of a non-metal or metalloid to those atoms.", "Electrons between the atoms, as in an electride, count as an atom's unless the density has a maximum there.", "The values leave out spin–orbit coupling.", "The remaining notes are on the crystal's structure and ground state.", "r²SCAN leaves the 4f electron of trivalent Ce at the Fermi level, which can make an insulator a metal. A partly filled 4f shell has several states in r²SCAN, and a calculation can end in one that is up to 0.1 eV per atom above the lowest.", "r²SCAN can give a metal moments that are too large, or that the real one lacks, and can choose the wrong order."], "caution": "The crystal's structure or ground state is in some doubt; see the notes after the results.", "structure": {"cell": {"a": 7.594, "c": 4.099}, "sites": [["Ce", "3f", 0.4158, 0, 0], ["Mg", "3g", 0.7637, 0, 0.5], ["Pt", "1a", 0, 0, 0], ["Pt", "2d", "1/3", "2/3", 0.5]], "relaxed_in": "r²SCAN", "starting_structure": "a measured one from the Crystallography Open Database"}, "values": {"mean_charges_e": {"Ce": 1.35, "Mg": 1.39, "Pt": -2.74}, "charges_of_unlike_sites_e": {"Pt1": -3.39, "Pt2": -2.41}, "mean_basin_volumes_Å3": {"Ce": 22.3, "Mg": 7.8, "Pt": 38.1}}, "ground_state": {"method": "r²SCAN", "program": "our DFT code", "energy_above_hull_meV_per_atom": 0, "magnetic_order": "ferromagnetic", "kind_of_order_is_decided_in_this_method": false}, "notes_on_the_results": {"notes": ["The remaining notes are on the crystal's structure and ground state.", "The magnetic order is undecided, since the lowest states are too close to rank with confidence."]}, "run_times": {"this_property": ["Our DFT code, r²SCAN single point with Bader charges, with its SCF unconverged (18 atoms, 224 k-points, spin-polarised): 20 min on 16 vCPUs (AMD EPYC).", "Our DFT code, r²SCAN single point with Bader charges (18 atoms, 224 k-points, spin-polarised): 30 min on 32 vCPUs (AMD EPYC).", "Together these used 21 vCPU-hours."]}}